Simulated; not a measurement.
{"material": "amorphous SiO₂/largely crystalline HfO₂ with an oxide layer of 50% La and 50% Mg", "family": "dipole layers between amorphous silica and largely crystalline hafnia", "design": {"dopant": "La", "codopant": "Mg", "share": 50}, "added_cations_1e14_per_cm2": {"La": 3.63, "Mg": 3.63}, "method": "Learned potentials made this structure. NEP89 quenched the two films, and PET-MAD relaxed them, and then, with every mass set to 25 u, melted the middle of the stack at 5000 K, held it at 3200 K for 4.5 ps, cooled it to 1400 K in 9 ps and then to 100 K, and relaxed it. r²SCAN at 500 eV (PAW, Γ point, dipole correction) then relaxed it for up to 12 steps, towards 0.12 eV/Å. Atoms tagged 0 stayed where the potentials put them, and those tagged 2 moved as one body. The undoped stacks' and crystalline oxides' values were calculated beforehand in the DFT code, with the same PAW files. A threshold shift is the vacuum step of a blank, which is the same stack with a layer of HfO₂, less this stack's.", "check_against_measurements": "This method missed its check: for six elements, differences between mean shifts were 0.32 V off, where 0.25 was allowed and predicting no change gives 0.44. That supports a large change's direction, and not its size. The other quantities are unchecked.", "limits": "There is no silicon channel, gate metal or fixed charge, and the layer was put at the interface by hand. The potentials have no explicit long-range electrostatics. PET-MAD's energies favour large dipoles more than r²SCAN's do, so it probably exaggerates differences between layers. The slab's free faces can set its gap. The melt's height is fixed by an assumed volume for each oxide, which the added thickness mostly repeats.", "note": "This is one small glass. Its step scatters from glass to glass by 0.6 to 1.2 V, depending on the layer, so only the mean of many is a prediction. A state's shares are as the DFT code divides it among the atoms, and another division would give other shares.", "zero_of_the_shifts": "The blank only adds HfO₂ to HfO₂, which should shift nothing, yet its vacuum step lies 0.26 ± 0.05 V from that of the stack with no layer, for an unknown cause. So the zero of these shifts is unsure by about that much, and those from the blank were mostly more negative than the measured ones.", "threshold_shift_of_all_cells_V": {"mean": -0.512, "standard_error": 0.077, "cells": 128, "mean_from_the_stack_with_no_layer": -0.247}, "r2SCAN": {"vacuum_step_hafnia_less_silica_eV": -0.157, "slab_gap_eV": 3.398, "highest_filled_state_shares": {"O": 0.95, "Si": 0.0, "Hf": 0.05, "Mg": 0.0, "La": 0.0}, "lowest_empty_state_shares": {"O": 0.38, "Si": 0.01, "Hf": 0.04, "Mg": 0.03, "La": 0.53}, "threshold_shift_V": -1.749, "largest_force_left_eV_per_angstrom": 0.109, "dopants": {"La": {"effective_coordination_number": 4.78, "oxygen_bond_angstrom": 2.4, "share_of_its_oxygens_on_Si": 0.56, "share_of_its_oxygens_on_Hf": 0.67}, "Mg": {"effective_coordination_number": 3.97, "oxygen_bond_angstrom": 1.998, "share_of_its_oxygens_on_Si": 0.6, "share_of_its_oxygens_on_Hf": 0.53}}, "Si_O_Si_bridges": 40, "oxygens_on_one_Si": 17, "O_O_bonds": 0}, "structure_from_the_learned_potentials": {"cell_angstrom": [10.5, 10.5, 29.0], "elements": "O O O O O Si O Si O O O O Si O Si O Si O Si O O O O Si O Si Si Si O Si O O O Si O Si Si O Si Si O O Si O O Si O Si O O O O O O O Si Si O O O O Si O O O O O O Si O O Si O Hf O O O O Hf Hf O O Hf O O Hf O O Hf O Hf O O O O O Hf O Hf O O O O O O O Hf O O O Hf Hf Hf O O Hf O Hf Hf O O O Hf Hf Hf O O O O O O Hf Hf Hf O O Hf O O O O O O Hf O O Mg O O O O Mg O La O O O Mg La La La Mg", "tags": "000101110101011001100000000101101110000000101101110011000101111110111101122221211211221121212222121122221221211221121212221111222112111211111212111111111111111111", "positions_angstrom": [[1.98, 3.914, 8.06], [7.871, 2.614, 8.178], [5.545, 5.747, 6.682], [5.643, 8.249, 10.665], [4.013, 0.08, 6.102], [0.454, 1.988, 15.037], [3.588, 4.987, 10.754], [2.816, 4.817, 12.191], [9.98, 6.447, 5.301], [1.79, 6.132, 12.275], [4.756, 4.007, 8.45], [4.655, 0.572, 10.454], [0.583, 4.335, 8.79], [7.31, 9.812, 9.7], [4.327, 8.343, 11.594], [0.914, 9.46, 9.04], [7.845, 2.907, 6.563], [0.749, 1.265, 13.593], [3.19, 0.986, 9.849], [8.814, 4.104, 6.042], [8.344, 1.584, 5.728], [6.611, 7.559, 8.36], [1.002, 4.284, 5.647], [5.262, 9.753, 6.718], [1.362, 9.98, 6.526], [8.335, 0.04, 6.25], [10.143, 5.045, 6.141], [7.125, 8.135, 14.974], [5.351, 8.254, 6.095], [0.496, 6.248, 11.215], [7.428, 7.181, 13.643], [2.798, 0.661, 8.354], [1.167, 9.018, 12.186], [7.844, 0.079, 11.04], [2.053, 0.38, 10.83], [9.176, 7.733, 5.939], [5.084, 4.227, 6.881], [10.095, 8.07, 7.236], [2.203, 3.553, 6.472], [0.196, 9.522, 7.591], [6.27, 3.27, 6.313], [4.989, 9.603, 8.305], [4.997, 0.612, 12.066], [9.394, 0.018, 7.505], [8.71, 1.328, 10.456], [4.362, 3.782, 9.994], [2.123, 1.965, 6.167], [7.001, 4.317, 11.456], [8.713, 9.55, 11.943], [9.661, 6.241, 12.121], [6.756, 10.362, 6.59], [8.835, 9.25, 5.321], [4.367, 7.216, 12.746], [4.412, 9.665, 12.562], [10.26, 2.956, 8.963], [2.582, 0.539, 6.755], [6.294, 7.138, 6.812], [3.069, 8.417, 10.572], [7.734, 7.048, 6.131], [6.649, 0.68, 12.049], [8.276, 3.866, 10.538], [1.487, 8.973, 10.542], [0.616, 7.536, 10.313], [5.724, 3.482, 10.839], [1.937, 3.555, 12.541], [10.331, 5.324, 7.743], [3.265, 2.584, 10.124], [0.696, 4.962, 10.252], [8.764, 2.667, 9.532], [7.154, 4.096, 13.099], [3.7, 4.014, 6.064], [6.099, 8.839, 9.233], [9.386, 2.463, 14.904], [1.743, 7.302, 22.172], [5.24, 0.619, 23.699], [10.492, 0.933, 21.873], [5.239, 3.426, 23.637], [1.763, 7.648, 20.001], [8.743, 2.052, 22.167], [8.329, 0.974, 18.389], [8.451, 7.88, 15.861], [1.74, 0.62, 23.694], [5.014, 1.273, 18.443], [0.82, 9.678, 18.133], [5.244, 8.679, 23.645], [5.244, 7.303, 22.176], [10.125, 7.388, 17.817], [3.9, 7.413, 17.794], [3.493, 9.968, 23.271], [8.715, 7.328, 19.998], [10.494, 9.97, 23.269], [5.404, 2.377, 19.926], [3.492, 0.934, 21.879], [8.743, 5.867, 23.697], [5.238, 5.866, 23.699], [6.996, 8.711, 21.694], [3.518, 8.437, 19.412], [10.492, 6.186, 21.877], [1.717, 1.057, 18.105], [0.33, 9.1, 14.743], [1.741, 5.866, 23.692], [3.492, 6.186, 21.877], [1.739, 3.426, 23.632], [6.992, 6.187, 21.884], [6.461, 4.956, 18.126], [3.486, 3.456, 21.682], [10.49, 4.715, 23.261], [1.217, 3.474, 15.385], [10.492, 8.706, 21.691], [10.184, 1.908, 18.101], [10.377, 3.326, 19.555], [3.488, 4.716, 23.263], [5.241, 2.052, 22.17], [8.541, 2.168, 20.011], [3.45, 10.373, 18.842], [6.994, 9.969, 23.275], [5.266, 7.746, 20.093], [1.741, 2.051, 22.163], [7.05, 8.57, 19.544], [1.746, 8.677, 23.64], [8.741, 3.428, 23.636], [10.487, 3.457, 21.678], [1.243, 5.101, 16.657], [5.763, 5.848, 13.611], [10.446, 8.431, 19.54], [5.747, 7.27, 15.376], [6.99, 3.46, 21.684], [6.992, 0.937, 21.885], [8.744, 8.678, 23.649], [3.945, 4.863, 13.373], [8.774, 0.126, 16.537], [6.99, 4.717, 23.268], [5.222, 6.083, 17.033], [9.991, 9.056, 16.481], [8.784, 4.642, 19.398], [8.747, 0.62, 23.696], [8.454, 5.997, 18.039], [6.695, 5.903, 11.517], [0.936, 4.625, 18.514], [6.902, 7.404, 17.933], [0.886, 6.327, 15.089], [3.501, 8.71, 21.689], [3.476, 1.986, 17.28], [8.744, 7.306, 22.177], [1.547, 2.035, 19.88], [6.834, 9.683, 14.706], [8.083, 7.436, 11.832], [9.4, 5.077, 16.497], [3.264, 5.106, 16.534], [8.872, 9.761, 19.267], [6.398, 10.313, 18.841], [2.183, 1.696, 12.349], [5.641, 4.733, 15.337], [3.78, 3.269, 15.172], [6.681, 1.81, 17.257], [1.094, 0.994, 16.131], [4.233, 1.672, 13.01], [10.347, 10.047, 13.07], [7.374, 1.324, 15.06], [9.429, 4.968, 14.271], [2.128, 7.837, 13.997], [6.96, 3.743, 19.729]]}, "structure_after_r2SCAN": {"cell_angstrom": [10.5, 10.5, 29.0], "elements": "O O O O O Si O Si O O O O Si O Si O Si O Si O O O O Si O Si Si Si O Si O O O Si O Si Si O Si Si O O Si O O Si O Si O O O O O O O Si Si O O O O Si O O O O O O Si O O Si O Hf O O O O Hf Hf O O Hf O O Hf O O Hf O Hf O O O O O Hf O Hf O O O O O O O Hf O O O Hf Hf Hf O O Hf O Hf Hf O O O Hf Hf Hf O O O O O O Hf Hf Hf O O Hf O O O O O O Hf O O Mg O O O O Mg O La O O O Mg La La La Mg", "tags": "000101110101011001100000000101101110000000101101110011000101111110111101122221211211221121212222121122221221211221121212221111222112111211111212111111111111111111", "positions_angstrom": [[1.98, 3.914, 8.06], [7.871, 2.614, 8.178], [5.545, 5.747, 6.682], [5.674, 8.249, 10.666], [4.013, 0.08, 6.102], [0.213, 1.867, 14.848], [3.484, 4.951, 10.708], [2.656, 4.768, 12.117], [9.98, 6.447, 5.301], [1.635, 6.07, 12.255], [4.756, 4.007, 8.45], [4.664, 0.588, 10.408], [0.583, 4.335, 8.79], [7.291, 9.844, 9.64], [4.285, 8.315, 11.522], [0.914, 9.46, 9.04], [7.845, 2.907, 6.563], [0.648, 1.148, 13.443], [3.183, 0.962, 9.842], [8.814, 4.104, 6.042], [8.344, 1.584, 5.728], [6.611, 7.559, 8.36], [1.002, 4.284, 5.647], [5.262, 9.753, 6.718], [1.362, 9.98, 6.526], [8.335, 0.04, 6.25], [10.143, 5.045, 6.141], [6.786, 8.102, 14.811], [5.351, 8.254, 6.095], [0.393, 6.264, 11.163], [7.155, 7.188, 13.48], [2.798, 0.661, 8.354], [1.218, 8.934, 12.145], [7.833, 0.066, 10.994], [2.067, 0.317, 10.809], [9.176, 7.733, 5.939], [5.084, 4.227, 6.881], [10.095, 8.07, 7.236], [2.203, 3.553, 6.472], [0.196, 9.522, 7.591], [6.27, 3.27, 6.313], [4.989, 9.603, 8.305], [4.975, 0.579, 12.019], [9.394, 0.018, 7.505], [8.727, 1.304, 10.441], [4.292, 3.756, 9.971], [2.123, 1.965, 6.167], [6.906, 4.258, 11.395], [8.654, 9.489, 11.872], [9.509, 6.279, 11.979], [6.756, 10.362, 6.59], [8.835, 9.25, 5.321], [4.225, 7.16, 12.62], [4.374, 9.637, 12.472], [10.26, 2.956, 8.963], [2.582, 0.539, 6.755], [6.294, 7.138, 6.812], [3.101, 8.408, 10.424], [7.734, 7.048, 6.131], [6.634, 0.664, 12.005], [8.222, 3.822, 10.534], [1.518, 8.927, 10.502], [0.64, 7.508, 10.234], [5.638, 3.398, 10.814], [1.825, 3.468, 12.458], [10.331, 5.324, 7.743], [3.201, 2.559, 10.096], [0.636, 4.948, 10.25], [8.767, 2.652, 9.528], [7.029, 4.056, 13.033], [3.7, 4.014, 6.064], [6.096, 8.842, 9.222], [9.17, 2.344, 14.577], [1.3, 7.097, 21.895], [4.798, 0.414, 23.422], [10.05, 0.727, 21.596], [4.797, 3.221, 23.36], [1.354, 7.433, 19.731], [8.301, 1.847, 21.89], [7.933, 0.794, 18.1], [8.1, 7.843, 15.708], [1.298, 0.414, 23.418], [4.646, 1.089, 18.172], [0.487, 9.502, 17.946], [4.802, 8.474, 23.368], [4.801, 7.098, 21.899], [9.789, 7.2, 17.575], [3.479, 7.386, 17.439], [3.051, 9.763, 22.994], [8.287, 7.14, 19.721], [10.052, 9.765, 22.992], [4.99, 2.175, 19.662], [3.05, 0.728, 21.602], [8.3, 5.662, 23.42], [4.795, 5.66, 23.422], [6.554, 8.506, 21.417], [3.082, 8.274, 19.139], [10.05, 5.98, 21.6], [1.365, 0.888, 17.898], [0.132, 8.911, 14.623], [1.298, 5.661, 23.416], [3.05, 5.981, 21.6], [1.296, 3.221, 23.355], [6.549, 5.982, 21.607], [6.081, 4.814, 17.949], [3.043, 3.251, 21.405], [10.047, 4.51, 22.984], [0.946, 3.337, 15.264], [10.05, 8.501, 21.414], [9.799, 1.74, 17.862], [9.968, 3.133, 19.304], [3.046, 4.511, 22.986], [4.799, 1.847, 21.893], [8.108, 1.972, 19.733], [3.078, 10.219, 18.608], [6.551, 9.764, 22.998], [4.828, 7.551, 19.789], [1.299, 1.846, 21.886], [6.63, 8.397, 19.28], [1.303, 8.472, 23.364], [8.299, 3.223, 23.359], [10.045, 3.252, 21.402], [0.951, 4.957, 16.546], [5.577, 5.769, 13.502], [10.047, 8.231, 19.289], [5.432, 7.187, 15.186], [6.548, 3.255, 21.407], [6.55, 0.732, 21.608], [8.302, 8.473, 23.372], [3.746, 4.846, 13.318], [8.47, 0.043, 16.243], [6.548, 4.512, 22.991], [4.891, 5.983, 16.86], [9.667, 8.953, 16.294], [8.398, 4.455, 19.144], [8.305, 0.415, 23.419], [8.092, 5.834, 17.821], [6.555, 5.826, 11.388], [0.58, 4.466, 18.371], [6.515, 7.24, 17.67], [0.682, 6.188, 14.976], [3.059, 8.505, 21.412], [3.094, 1.822, 17.044], [8.301, 7.1, 21.9], [1.138, 1.843, 19.657], [6.43, 9.632, 14.551], [7.879, 7.402, 11.712], [9.079, 4.937, 16.278], [2.971, 4.962, 16.446], [8.48, 9.541, 18.894], [6.028, 10.146, 18.576], [2.109, 1.62, 12.291], [5.401, 4.661, 15.227], [3.55, 3.177, 15.068], [6.3, 1.664, 16.982], [0.726, 0.82, 15.955], [4.223, 1.627, 12.989], [10.297, 9.904, 12.965], [7.101, 1.268, 14.781], [9.285, 4.83, 14.069], [2.04, 7.707, 14.047], [6.562, 3.55, 19.467]]}, "run_times": ["melt and quench of 2 cells with the learned potential PET-MAD, 64 runs (162 atoms): 2,331 to 4,431 s each on 4 vCPUs (AMD EPYC, Intel Xeon).", "r²SCAN relaxation, 128 runs (162 atoms): 132 to 919 s each on 16 vCPUs (AMD EPYC, Intel Xeon).", "HSE06 single point, 4 runs (162 atoms): 407 to 680 s each on 16 vCPUs (AMD EPYC, Intel Xeon)."]}